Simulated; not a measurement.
{"material": "amorphous La₀.₇Si₀.₃O₁.₆₅ on monolayer MoSe₂", "family": "amorphous insulators on monolayer channels", "design": {"channel": "MoSe2", "host": "La", "guest": "Si", "share": 0.3, "nitrogen": 0}, "what": "one periodic stack of amorphous La₀.₇Si₀.₃O₁.₆₅ and monolayer MoSe₂, with two interfaces", "formula": "La30Mo12H8O75Se24Si13", "method": "A stack is periodic, with one perfect trigonal prismatic sheet of 12 formula units between the two faces of a film of the insulator. The film was melted and quenched alone by the learned potential PET-MAD, with every mass set to 25 u, and four hydrogens on each face, which extra anions balance (two H₂O in an oxide). Restraints kept it within 21 Å, the anions apart, and each hydrogen on an anion near its face. That potential, with D3's dispersion, laid the sheet on the film and set the stack's height. Then r²SCAN+rVV10 relaxed its atoms for up to about eight steps at Γ, and r²SCAN at one other k-point lined up the sheet and the film's middle by the potentials at their atoms. The insulator's edges are medians over 6 cells of the glass alone, which PET-MAD quenched and r²SCAN relaxed. They are from PBE0 with 1/ε∞ of exact exchange, in one snapshot of PET-MAD's zero-point and 300 K vibrations. The sheet is cut from the 2H crystal, as r²SCAN+rVV10 relaxes that. Its edges are the free sheet's in HSE06, each moved as spin–orbit coupling moves r²SCAN's. The code is our DFT code, but for the crystal, the spin–orbit shifts and the glass's ε∞, which are VASP's.", "check_against_measurements": {"summary": "This method failed its check, against 20 barriers for holes by photoemission on MoS₂ and WS₂ of one or more layers. A change of insulator was 1.31 eV off (root mean square), where 0.5 was allowed and predicting no change gives 1.28. The values were 1.0 eV off, and the worst, one each of TiO₂ and ZnO, 2.5 eV. Three changes of channel on silica were 0.95 eV off, against 0.57. Six conduction edges by internal photoemission were from 0.4 eV too low to 1.4 eV too high. These figures are from before hydrogen was tethered to the anions in the melt. The channel's gap, which the barrier for electrons subtracts, is unchecked, as are the density, the permittivity and the bonds.", "properties": {}}, "caveats": ["The barriers rest on the dipoles of the film's faces, which the potential and the assumed amount of hydrogen set, and the standard errors leave that out. The potential feels no long-range field, and nothing keeps a film unpolarised. So a stack's barriers are for the film's middle, between faces whose own can differ by 2 eV. An insulator that is grown on a sheet may meet it quite differently, and its screening of the sheet's gap isn't included.", "A stack has a gap if r²SCAN gives it over 0.3 eV at its one k-point. The others are averaged in, and the mean is unsound if they are the majority.", "By our own rule, a cell is partly crystallised if its cations' strongest Bragg peak is over half a perfect crystal's. Glassy ones have 0.15 to 0.4 of it, and some lie between.", "The hybrid's gaps of these glasses can miss those of real films by about 2 eV either way. Silica's is 9.9 eV against a measured 8.9 (Afanas'ev and Stesmans, 2000).", "The quick quench leaves defects in some films, such as molecules of water, or silicon with under four anions."], "this_stack": {"electron_barrier_ev": 3.024, "hole_barrier_ev": 1.211, "r2scan_gap_at_one_k_point_ev": 1.909}, "mean_of_all_stacks": {"electron_barrier_ev": 3.182, "hole_barrier_ev": 1.05, "percent_with_a_gap": 100.0}, "partly_crystallised": false, "strongest_bragg_peak_of_the_cations": 0.242, "closest_pair_across_without_hydrogen": {"atoms": "Se–O", "angstrom": 2.94}, "hydrogens_on_no_anion": 0, "oxygens_with_two_or_more_hydrogens": 1, "silicons_with_under_four_anions": 0, "quench_ps": 15.3, "structure_from_learned_potential": {"lattice_angstrom": [[11.46, 0.0, 0.0], [-5.73, 9.924, 0.0], [0.0, 0.0, 26.229]], "sites_fractional": [["Mo", 0.1612, 0.6646, 0.0534], ["Se", 0.826, 0.3266, 0.9913], ["Se", 0.8271, 0.331, 0.1167], ["Mo", 0.3268, 0.9968, 0.0522], ["Se", 0.9961, 0.6645, 0.9903], ["Se", 0.9933, 0.6655, 0.1156], ["Mo", 0.1615, 0.1638, 0.0517], ["Se", 0.8262, 0.8304, 0.9886], ["Se", 0.8265, 0.8292, 0.1127], ["Mo", 0.3271, 0.4969, 0.052], ["Se", 0.995, 0.1662, 0.9899], ["Se", 0.994, 0.1622, 0.1154], ["Mo", 0.4917, 0.8286, 0.0528], ["Se", 0.159, 0.4981, 0.9902], ["Se", 0.1618, 0.4975, 0.1162], ["Mo", 0.4936, 0.3294, 0.052], ["Se", 0.1617, 0.9978, 0.9879], ["Se", 0.1597, 0.9972, 0.115], ["Mo", 0.659, 0.6619, 0.0509], ["Se", 0.3278, 0.3309, 0.9886], ["Se", 0.3268, 0.3301, 0.1149], ["Mo", 0.8265, 0.9977, 0.0519], ["Se", 0.4925, 0.6636, 0.9884], ["Se", 0.4943, 0.6624, 0.1152], ["Mo", 0.6586, 0.1635, 0.054], ["Se", 0.3262, 0.829, 0.9894], ["Se", 0.3273, 0.8312, 0.116], ["Mo", 0.8274, 0.4964, 0.0529], ["Se", 0.4942, 0.163, 0.9896], ["Se", 0.4913, 0.1635, 0.1161], ["Mo", 0.9954, 0.8318, 0.0514], ["Se", 0.6609, 0.4946, 0.9888], ["Se", 0.6599, 0.4974, 0.1149], ["Mo", 0.9941, 0.3308, 0.0535], ["Se", 0.656, 0.9972, 0.9913], ["Se", 0.66, 0.9953, 0.116], ["O", 0.1982, 0.0037, 0.5175], ["O", 0.8684, 0.9028, 0.5172], ["O", 0.995, 0.3986, 0.2915], ["La", 0.3406, 0.5767, 0.5604], ["O", 0.4659, 0.8586, 0.7546], ["La", 0.0135, 0.1797, 0.8533], ["O", 0.9477, 0.5711, 0.7914], ["La", 0.6344, 0.016, 0.3583], ["Si", 0.7861, 0.8203, 0.2837], ["O", 0.035, 0.1023, 0.6791], ["O", 0.4942, 0.6692, 0.4728], ["La", 0.5024, 0.0824, 0.7245], ["O", 0.1531, 0.5484, 0.5], ["O", 0.1798, 0.4013, 0.8748], ["O", 0.6569, 0.6689, 0.2849], ["La", 0.1014, 0.3166, 0.6398], ["Si", 0.1475, 0.8539, 0.7024], ["La", 0.6779, 0.4412, 0.838], ["La", 0.9834, 0.7105, 0.3678], ["La", 0.0067, 0.9895, 0.5958], ["O", 0.572, 0.7578, 0.5796], ["O", 0.6992, 0.6218, 0.6123], ["La", 0.8742, 0.351, 0.7437], ["La", 0.6476, 0.8909, 0.5023], ["O", 0.477, 0.1399, 0.5181], ["La", 0.9713, 0.2915, 0.5109], ["O", 0.59, 0.1821, 0.3404], ["O", 0.4831, 0.5879, 0.3627], ["La", 0.0137, 0.588, 0.6282], ["O", 0.1115, 0.8816, 0.6451], ["O", 0.6557, 0.3213, 0.758], ["O", 0.4637, 0.4673, 0.532], ["O", 0.859, 0.5636, 0.6982], ["O", 0.8741, 0.202, 0.3594], ["O", 0.5181, 0.7769, 0.8427], ["O", 0.4166, 0.2419, 0.6933], ["O", 0.1389, 0.7327, 0.4471], ["O", 0.4061, 0.9279, 0.2955], ["O", 0.2242, 0.9136, 0.3565], ["O", 0.7567, 0.9303, 0.3118], ["La", 0.4028, 0.5162, 0.8471], ["O", 0.3347, 0.8776, 0.8365], ["La", 0.7338, 0.205, 0.6163], ["O", 0.1193, 0.4018, 0.3786], ["O", 0.0444, 0.1394, 0.474], ["O", 0.8408, 0.4144, 0.5714], ["O", 0.9459, 0.6057, 0.2801], ["La", 0.6841, 0.4704, 0.5444], ["O", 0.5811, 0.7003, 0.6795], ["O", 0.3652, 0.4022, 0.6445], ["O", 0.6088, 0.5001, 0.4559], ["O", 0.3298, 0.8047, 0.5161], ["O", 0.8182, 0.0141, 0.8927], ["O", 0.2829, 0.1645, 0.6003], ["O", 0.1882, 0.1367, 0.8198], ["La", 0.3162, 0.9624, 0.5827], ["Si", 0.9345, 0.978, 0.4631], ["La", 0.2398, 0.2437, 0.7402], ["O", 0.9384, 0.3179, 0.8233], ["O", 0.4032, 0.8452, 0.3877], ["Si", 0.897, 0.6454, 0.7519], ["O", 0.625, 0.5924, 0.8686], ["O", 0.2843, 0.6377, 0.8032], ["Si", 0.6591, 0.7366, 0.6242], ["O", 0.7369, 0.5948, 0.365], ["O", 0.1735, 0.3442, 0.5498], ["La", 0.1656, 0.9308, 0.8223], ["O", 0.5546, 0.3374, 0.6126], ["La", 0.2744, 0.2316, 0.509], ["La", 0.0776, 0.5238, 0.8569], ["Si", 0.9718, 0.3647, 0.3544], ["La", 0.3097, 0.3503, 0.3637], ["O", 0.8898, 0.996, 0.7924], ["La", 0.7467, 0.8125, 0.8467], ["Si", 0.4022, 0.2831, 0.6341], ["O", 0.9345, 0.3692, 0.6591], ["O", 0.1527, 0.3867, 0.7272], ["Si", 0.6143, 0.1586, 0.492], ["Si", 0.6005, 0.5694, 0.3346], ["O", 0.9219, 0.8409, 0.3119], ["La", 0.3793, 0.1235, 0.3122], ["O", 0.0891, 0.7159, 0.5526], ["Si", 0.1661, 0.6984, 0.5048], ["O", 0.3739, 0.1917, 0.4033], ["O", 0.1899, 0.1618, 0.3162], ["O", 0.712, 0.3132, 0.475], ["O", 0.1929, 0.6755, 0.3388], ["O", 0.9988, 0.92, 0.4218], ["O", 0.7602, 0.6398, 0.7726], ["La", 0.9777, 0.0513, 0.3516], ["La", 0.2826, 0.6161, 0.4131], ["O", 0.4262, 0.4767, 0.758], ["O", 0.8055, 0.9783, 0.4338], ["La", 0.6031, 0.497, 0.7014], ["Si", 0.4873, 0.5231, 0.4723], ["La", 0.3316, 0.6153, 0.7132], ["Si", 0.3043, 0.8323, 0.3389], ["O", 0.3363, 0.4245, 0.4484], ["O", 0.5702, 0.0492, 0.4459], ["O", 0.6995, 0.1149, 0.5302], ["O", 0.218, 0.5642, 0.6299], ["O", 0.4457, 0.3228, 0.8523], ["O", 0.2547, 0.9854, 0.7348], ["O", 0.0153, 0.804, 0.7429], ["Si", 0.4061, 0.7987, 0.8115], ["La", 0.6645, 0.3689, 0.3925], ["O", 0.9105, 0.4547, 0.3782], ["La", 0.8125, 0.9781, 0.7141], ["O", 0.7997, 0.8798, 0.6323], ["O", 0.8295, 0.8654, 0.2245], ["O", 0.9198, 0.1704, 0.5849], ["O", 0.9623, 0.8134, 0.8677], ["O", 0.735, 0.1284, 0.7064], ["O", 0.1802, 0.7332, 0.6974], ["O", 0.52, 0.4044, 0.3228], ["O", 0.4956, 0.0504, 0.6394], ["La", 0.3128, 0.9812, 0.4449], ["O", 0.8685, 0.5015, 0.8914], ["H", 0.9366, 0.3222, 0.2708], ["H", 0.975, 0.5383, 0.2777], ["H", 0.9563, 0.6478, 0.2475], ["H", 0.7593, 0.8586, 0.2025], ["H", 0.9401, 0.738, 0.8901], ["H", 0.3578, 0.2433, 0.8472], ["H", 0.8467, 0.4784, 0.9268], ["H", 0.7663, 0.0196, 0.9206]]}, "structure_after_r2scan": {"lattice_angstrom": [[11.46, 0.0, 0.0], [-5.73, 9.924, 0.0], [0.0, 0.0, 26.229]], "sites_fractional": [["Mo", 0.1949, 0.6459, 0.0629], ["Se", 0.8608, 0.3111, 0.9985], ["Se", 0.861, 0.313, 0.1254], ["Mo", 0.3612, 0.9785, 0.062], ["Se", 0.0305, 0.6467, 0.9991], ["Se", 0.0265, 0.646, 0.1253], ["Mo", 0.1943, 0.1462, 0.0617], ["Se", 0.8604, 0.8123, 0.9975], ["Se", 0.8619, 0.8114, 0.1243], ["Mo", 0.3607, 0.4786, 0.0621], ["Se", 0.028, 0.1459, 0.9984], ["Se", 0.027, 0.1445, 0.1253], ["Mo", 0.5251, 0.8103, 0.0624], ["Se", 0.1941, 0.4796, 0.9991], ["Se", 0.1941, 0.4781, 0.1259], ["Mo", 0.5264, 0.3116, 0.0618], ["Se", 0.1952, 0.9796, 0.9981], ["Se", 0.1936, 0.9785, 0.1249], ["Mo", 0.6941, 0.6458, 0.0613], ["Se", 0.3604, 0.3127, 0.9982], ["Se", 0.3604, 0.3117, 0.1254], ["Mo", 0.8613, 0.9782, 0.0616], ["Se", 0.5262, 0.6453, 0.9982], ["Se", 0.528, 0.6448, 0.1255], ["Mo", 0.6934, 0.1468, 0.0623], ["Se", 0.3602, 0.8111, 0.9987], ["Se", 0.3607, 0.8123, 0.1261], ["Mo", 0.8607, 0.4787, 0.0617], ["Se", 0.527, 0.1454, 0.9984], ["Se", 0.5266, 0.1459, 0.1256], ["Mo", 0.0275, 0.8124, 0.0611], ["Se", 0.6926, 0.4781, 0.9983], ["Se", 0.6939, 0.4791, 0.1249], ["Mo", 0.0275, 0.3119, 0.0621], ["Se", 0.6912, 0.978, 0.0002], ["Se", 0.6937, 0.9793, 0.1246], ["O", 0.1776, 0.0128, 0.5204], ["O", 0.8969, 0.9259, 0.5162], ["O", 0.9956, 0.4152, 0.2956], ["La", 0.3284, 0.5942, 0.5523], ["O", 0.4715, 0.873, 0.7601], ["La", 0.015, 0.1809, 0.8471], ["O", 0.9456, 0.5695, 0.7909], ["La", 0.5936, 0.0322, 0.3473], ["Si", 0.7394, 0.8169, 0.2825], ["O", 0.0297, 0.0968, 0.6714], ["O", 0.5109, 0.7048, 0.4722], ["La", 0.5139, 0.0895, 0.7221], ["O", 0.1305, 0.5589, 0.4955], ["O", 0.1831, 0.4025, 0.8739], ["O", 0.6098, 0.6655, 0.2834], ["La", 0.0869, 0.3072, 0.63], ["Si", 0.1612, 0.8454, 0.704], ["La", 0.6922, 0.4431, 0.8371], ["La", 0.9471, 0.7075, 0.3635], ["La", 0.0222, 0.965, 0.5946], ["O", 0.5548, 0.758, 0.5834], ["O", 0.6876, 0.6226, 0.6142], ["La", 0.8799, 0.355, 0.738], ["La", 0.68, 0.9161, 0.5141], ["O", 0.4376, 0.1512, 0.5035], ["La", 0.9891, 0.3088, 0.4917], ["O", 0.557, 0.2011, 0.3267], ["O", 0.4485, 0.5895, 0.3648], ["La", 0.0154, 0.5935, 0.6247], ["O", 0.1318, 0.869, 0.645], ["O", 0.6617, 0.326, 0.7571], ["O", 0.4665, 0.4981, 0.5312], ["O", 0.864, 0.5672, 0.6966], ["O", 0.8426, 0.2085, 0.3555], ["O", 0.5155, 0.7686, 0.8451], ["O", 0.4282, 0.2492, 0.6891], ["O", 0.0989, 0.7343, 0.4423], ["O", 0.3761, 0.9361, 0.2902], ["O", 0.1852, 0.9175, 0.3481], ["O", 0.7119, 0.9268, 0.3118], ["La", 0.4064, 0.5052, 0.8428], ["O", 0.3068, 0.8352, 0.8413], ["La", 0.7296, 0.2219, 0.6068], ["O", 0.0789, 0.4066, 0.3909], ["O", 0.0817, 0.1632, 0.4623], ["O", 0.8297, 0.4406, 0.5759], ["O", 0.9332, 0.611, 0.2742], ["La", 0.6856, 0.4935, 0.5406], ["O", 0.5959, 0.7217, 0.6832], ["O", 0.3643, 0.4047, 0.6437], ["O", 0.5914, 0.5076, 0.4519], ["O", 0.2952, 0.8121, 0.5095], ["O", 0.8439, 0.0068, 0.8974], ["O", 0.271, 0.164, 0.6023], ["O", 0.1923, 0.1415, 0.8151], ["La", 0.3408, 0.9852, 0.5745], ["Si", 0.9569, 0.0032, 0.4621], ["La", 0.2367, 0.2368, 0.732], ["O", 0.9459, 0.3238, 0.8187], ["O", 0.3701, 0.8653, 0.3843], ["Si", 0.9014, 0.6477, 0.7505], ["O", 0.6322, 0.5911, 0.8671], ["O", 0.2945, 0.6259, 0.7975], ["Si", 0.653, 0.7415, 0.6243], ["O", 0.6968, 0.5846, 0.3592], ["O", 0.1687, 0.3572, 0.5449], ["La", 0.1723, 0.9317, 0.8213], ["O", 0.5382, 0.3299, 0.5992], ["La", 0.2888, 0.253, 0.5124], ["La", 0.0895, 0.531, 0.8513], ["Si", 0.9437, 0.3716, 0.3565], ["La", 0.2705, 0.345, 0.3723], ["O", 0.8799, 0.9964, 0.7877], ["La", 0.749, 0.8103, 0.8425], ["Si", 0.4008, 0.2867, 0.631], ["O", 0.9347, 0.3711, 0.6527], ["O", 0.1486, 0.3785, 0.7196], ["Si", 0.5811, 0.1644, 0.4854], ["Si", 0.5575, 0.5638, 0.3329], ["O", 0.8775, 0.8378, 0.3086], ["La", 0.3427, 0.1376, 0.3049], ["O", 0.0496, 0.7168, 0.5475], ["Si", 0.1313, 0.7038, 0.4999], ["O", 0.3493, 0.1997, 0.3981], ["O", 0.1501, 0.1705, 0.3179], ["O", 0.6959, 0.3223, 0.4808], ["O", 0.1709, 0.6822, 0.3354], ["O", 0.989, 0.9251, 0.417], ["O", 0.7653, 0.6446, 0.7709], ["La", 0.9371, 0.0486, 0.35], ["La", 0.2745, 0.6383, 0.4093], ["O", 0.4262, 0.4686, 0.7553], ["O", 0.829, 0.0231, 0.4424], ["La", 0.6062, 0.5006, 0.7008], ["Si", 0.485, 0.5505, 0.4709], ["La", 0.3264, 0.6035, 0.7079], ["Si", 0.272, 0.8419, 0.3337], ["O", 0.3253, 0.458, 0.453], ["O", 0.5578, 0.0979, 0.4292], ["O", 0.609, 0.0771, 0.5294], ["O", 0.2122, 0.563, 0.6249], ["O", 0.4579, 0.316, 0.8521], ["O", 0.2661, 0.9808, 0.7352], ["O", 0.0254, 0.8041, 0.7421], ["Si", 0.404, 0.788, 0.8121], ["La", 0.6261, 0.3596, 0.3917], ["O", 0.8731, 0.4576, 0.375], ["La", 0.8047, 0.9765, 0.7073], ["O", 0.7957, 0.8859, 0.6218], ["O", 0.7739, 0.8642, 0.2225], ["O", 0.8888, 0.1839, 0.5638], ["O", 0.9657, 0.8088, 0.8632], ["O", 0.7387, 0.135, 0.7006], ["O", 0.1851, 0.7187, 0.7036], ["O", 0.4678, 0.4008, 0.3205], ["O", 0.497, 0.0566, 0.6373], ["La", 0.2636, 0.9843, 0.4382], ["O", 0.8866, 0.5134, 0.8935], ["H", 0.9437, 0.3421, 0.2725], ["H", 0.972, 0.5512, 0.278], ["H", 0.9794, 0.6713, 0.2463], ["H", 0.7094, 0.8844, 0.2074], ["H", 0.9409, 0.7234, 0.8796], ["H", 0.3699, 0.2426, 0.8418], ["H", 0.8664, 0.4975, 0.9292], ["H", 0.7812, 0.0159, 0.9193]]}, "definitions": "The barrier for holes is the channel's valence edge less the insulator's, and that for electrons is the insulator's conduction edge less the channel's. By our own rule, the glass's valence edge passes over one filled level for every 20 anions, which in oxides usually puts it 0.2 to 0.7 eV under the highest, and with nitrogen can put it further. Its conduction edge passes over up to as many empty levels that are spread over fewer than ten atoms.", "run_times": ["r²SCAN and HSE06 on the channel in our DFT code, 2 runs (3 to 12 atoms): 10 to 58 s each on 16 vCPUs (AMD EPYC).", "melt, quench and vibrations of the glass with PET-MAD, 6 runs (98 atoms): 1,743 to 2,119 s each on 4 vCPUs (AMD EPYC).", "r²SCAN relaxation of the glass in our DFT code, 6 runs (98 atoms): 202 to 848 s each on 16 vCPUs (AMD EPYC, Intel Xeon).", "levels of the glass in our DFT code, once with HSE06 and twice with dielectric-dependent PBE0, 6 runs (98 atoms): 207 to 514 s each on 16 vCPUs (AMD EPYC).", "melt and quench of the film with PET-MAD, 16 runs (126 atoms): 1,905 to 2,427 s each on 4 vCPUs (AMD EPYC).", "relaxation of the sheet on the film with PET-MAD and D3, 16 runs (162 atoms): 372 to 684 s each on 4 vCPUs (AMD EPYC).", "r²SCAN+rVV10 relaxation of the stack in our DFT code, 15 runs (162 atoms): 91 to 214 s each on 16 vCPUs (AMD EPYC, Intel Xeon).", "r²SCAN+rVV10 relaxation of the stack in our DFT code, with no result as it stopped with an error, 2 runs: 268 to 333 s each on 16 vCPUs (AMD EPYC)."]}